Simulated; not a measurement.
{"material": "amorphous Ca₀.₉Zn₀.₁O₁ on Si", "family": "amorphous insulators on silicon, germanium and other cubic channels", "design": {"channel": "Si", "host": "Ca", "guest": "Zn", "share": 0.1, "nitrogen": 0}, "what": "one cell of amorphous Ca₀.₉Zn₀.₁O₁", "formula": "Ca51Zn6O57", "method": "Quenched from the melt with the learned potential PET-MAD, which also gave the vibrations, and relaxed with its cell in r²SCAN (our DFT code). The gap with vibrations is from one snapshot, so its difference from the gap at rest is noisy. A gap is at Γ. It passes over one filled level for every 20 anions, and up to as many empty ones that are spread over fewer than ten atoms. Our DFT code is version 0.2.0, and VASP is version 6.6.1, in our patched build r10. PET-MAD gives forces in two ways, as the gradient of its energy and by a quicker direct prediction, which needn't agree with it. This cell was quenched with the gradient, and the glasses in the method's own check against measurements with the direct forces. The optical permittivity is from r²SCAN in VASP.", "check_against_measurements": {"summary": "This method failed its check, against internal photoemission from one group on 12 channels and photoemission from seven groups on silicon. Between channels, a change in the insulator's conduction edge over the channel's valence edge was 0.68 eV off (root mean square), where 0.5 was allowed and predicting no change gives 0.70. A change of insulator was 0.69 eV off for electrons, against 0.64, and 0.87 for holes, against 0.92. Without silica, both were about twice as far off as predicting no change. Against internal photoemission, the conduction edges of insulators other than silica lay 0.5 eV too low on silicon, on average, and 0.5 eV too high on germanium. Barriers for holes were 0.7 eV too high on average, and Al₂O₃'s and HfO₂'s on silicon 0.9 to 2.3 eV too high. Nine of the alloy channels weren't compared, SiGe among them. The channel's gap, which the barrier for electrons subtracts, is unchecked, as are the density, the permittivity and the bonds.", "properties": {}}, "caveats": ["By our own rule, a cell is partly crystallised if its cations' strongest Bragg peak is over half a perfect crystal's. Glassy ones have 0.15 to 0.4 of it, and some lie between.", "The hybrid's gaps of these glasses can miss those of real films by about 2 eV either way. Silica's is 9.9 eV against a measured 8.9 (Afanas'ev and Stesmans, 2000)."], "quench_ps": 13.8, "partly_crystallised": false, "density_g_cm3": 3.134, "optical_permittivity_zz": 3.373, "gap_ev": {"r2scan": 3.022, "hse06": 3.996, "dielectric_dependent_pbe0": 5.12, "dielectric_dependent_pbe0_with_vibrations": 5.055}, "cations": {"Ca": {"anions_around": 5.216, "median_bond_angstrom": 2.353}, "Zn": {"anions_around": 3.833, "median_bond_angstrom": 1.97}}, "largest_force_left_ev_angstrom": 0.037, "structure_from_learned_potential": {"lattice_angstrom": [[12.091, 0.0, 0.0], [0.0, 12.091, 0.0], [0.0, 0.0, 12.091]], "sites_fractional": [["O", 0.3412, 0.321, 0.4059], ["Ca", 0.7106, 0.1759, 0.0217], ["O", 0.2742, 0.8496, 0.5494], ["O", 0.4843, 0.8409, 0.973], ["Ca", 0.4995, 0.2343, 0.4707], ["O", 0.4838, 0.9759, 0.7079], ["Ca", 0.4224, 0.4854, 0.4689], ["Ca", 0.9093, 0.7655, 0.006], ["Ca", 0.5197, 0.4166, 0.9988], ["Ca", 0.0618, 0.2859, 0.1361], ["O", 0.2218, 0.0069, 0.7616], ["Ca", 0.3621, 0.6938, 0.9791], ["O", 0.8605, 0.1986, 0.905], ["Ca", 0.5025, 0.0057, 0.0556], ["O", 0.4078, 0.216, 0.6364], ["Ca", 0.8819, 0.0565, 0.5176], ["Ca", 0.1469, 0.8394, 0.7345], ["Ca", 0.8792, 0.7696, 0.2735], ["O", 0.4986, 0.5615, 0.3008], ["Ca", 0.1441, 0.2133, 0.3779], ["O", 0.8034, 0.645, 0.8891], ["O", 0.5996, 0.087, 0.9124], ["Ca", 0.0168, 0.302, 0.8889], ["Zn", 0.8273, 0.3322, 0.142], ["O", 0.3988, 0.0289, 0.2144], ["Ca", 0.3326, 0.9373, 0.3649], ["Zn", 0.1984, 0.0808, 0.8906], ["O", 0.1628, 0.9131, 0.2816], ["Ca", 0.2666, 0.4142, 0.8143], ["O", 0.8011, 0.9205, 0.9255], ["Zn", 0.9379, 0.6212, 0.5268], ["Ca", 0.6099, 0.712, 0.2649], ["O", 0.8032, 0.3771, 0.2944], ["O", 0.0205, 0.7755, 0.8499], ["O", 0.1091, 0.4481, 0.239], ["O", 0.1011, 0.1377, 0.9915], ["O", 0.4178, 0.3267, 0.872], ["Ca", 0.4841, 0.6224, 0.7439], ["Ca", 0.3303, 0.0458, 0.6059], ["O", 0.8833, 0.1795, 0.1408], ["Ca", 0.9617, 0.6208, 0.7697], ["Ca", 0.9309, 0.5204, 0.2439], ["Ca", 0.4717, 0.8399, 0.565], ["O", 0.3421, 0.0735, 0.9647], ["Ca", 0.3767, 0.9042, 0.8353], ["Ca", 0.0775, 0.1247, 0.6648], ["Ca", 0.686, 0.5578, 0.5121], ["O", 0.9387, 0.4234, 0.0676], ["O", 0.8992, 0.2199, 0.6257], ["Zn", 0.7554, 0.9166, 0.0931], ["O", 0.4857, 0.8241, 0.3586], ["Ca", 0.5663, 0.0067, 0.318], ["O", 0.0897, 0.3479, 0.4884], ["O", 0.4111, 0.3587, 0.1348], ["Ca", 0.1265, 0.5106, 0.4165], ["Ca", 0.3921, 0.2177, 0.2523], ["O", 0.1781, 0.0931, 0.5111], ["O", 0.9178, 0.4375, 0.7992], ["O", 0.008, 0.9496, 0.6435], ["Ca", 0.1028, 0.9122, 0.4821], ["Ca", 0.3233, 0.4988, 0.224], ["O", 0.2541, 0.6377, 0.1183], ["Ca", 0.9922, 0.0094, 0.2664], ["Ca", 0.2601, 0.3077, 0.5795], ["O", 0.9966, 0.6416, 0.3792], ["O", 0.9282, 0.9014, 0.4043], ["O", 0.3456, 0.4706, 0.6501], ["Zn", 0.4147, 0.6873, 0.3848], ["Ca", 0.6092, 0.0665, 0.5903], ["O", 0.4625, 0.6577, 0.5477], ["Ca", 0.7624, 0.1498, 0.2883], ["O", 0.6096, 0.7543, 0.762], ["Ca", 0.7833, 0.1352, 0.7604], ["Ca", 0.5157, 0.3681, 0.6888], ["O", 0.6888, 0.3643, 0.0609], ["Ca", 0.8814, 0.8664, 0.756], ["Ca", 0.7765, 0.3714, 0.6791], ["O", 0.7505, 0.9714, 0.6671], ["O", 0.1437, 0.2921, 0.7379], ["Ca", 0.2691, 0.6547, 0.6], ["O", 0.6477, 0.5106, 0.705], ["Ca", 0.7808, 0.8408, 0.5064], ["Ca", 0.469, 0.157, 0.8102], ["O", 0.3126, 0.7308, 0.7871], ["Ca", 0.6335, 0.7171, 0.9604], ["O", 0.7375, 0.7025, 0.3929], ["Ca", 0.2986, 0.264, 0.0202], ["O", 0.5017, 0.5867, 0.9365], ["O", 0.7264, 0.7594, 0.1262], ["O", 0.7141, 0.03, 0.4354], ["O", 0.2748, 0.6131, 0.3893], ["Ca", 0.904, 0.3185, 0.447], ["O", 0.9906, 0.6686, 0.1459], ["O", 0.9169, 0.9146, 0.1334], ["Ca", 0.1448, 0.72, 0.2498], ["O", 0.1687, 0.3863, 0.9743], ["O", 0.9526, 0.1563, 0.3729], ["O", 0.5785, 0.2121, 0.3035], ["O", 0.2077, 0.1902, 0.2008], ["Ca", 0.6122, 0.393, 0.2806], ["O", 0.8455, 0.7077, 0.6386], ["O", 0.084, 0.5914, 0.6188], ["Ca", 0.2343, 0.0249, 0.1326], ["O", 0.8603, 0.4752, 0.5459], ["O", 0.6686, 0.0326, 0.1544], ["Ca", 0.103, 0.5358, 0.0649], ["O", 0.4604, 0.0351, 0.4716], ["Ca", 0.0231, 0.4068, 0.6467], ["O", 0.6417, 0.2299, 0.6924], ["Ca", 0.9317, 0.0559, 0.0016], ["Zn", 0.7269, 0.6482, 0.7429], ["Ca", 0.8073, 0.4679, 0.9451], ["Ca", 0.636, 0.9279, 0.8203], ["O", 0.583, 0.4014, 0.4871]]}, "structure_after_r2scan": {"lattice_angstrom": [[12.069, -0.198, 0.328], [-0.198, 12.114, 0.035], [0.328, 0.035, 12.148]], "sites_fractional": [["O", 0.3443, 0.3175, 0.4037], ["Ca", 0.7131, 0.1774, 0.023], ["O", 0.2654, 0.8507, 0.5516], ["O", 0.4868, 0.8457, 0.9614], ["Ca", 0.4963, 0.2317, 0.465], ["O", 0.4788, 0.9757, 0.7087], ["Ca", 0.4239, 0.487, 0.4663], ["Ca", 0.9098, 0.7639, 0.0095], ["Ca", 0.5228, 0.4185, 0.9899], ["Ca", 0.0574, 0.2815, 0.1472], ["O", 0.2155, 0.0096, 0.7668], ["Ca", 0.3666, 0.6928, 0.974], ["O", 0.8658, 0.1865, 0.8996], ["Ca", 0.5035, 0.005, 0.0524], ["O", 0.4057, 0.2161, 0.636], ["Ca", 0.8762, 0.0568, 0.5164], ["Ca", 0.1429, 0.8452, 0.7287], ["Ca", 0.8848, 0.7699, 0.2773], ["O", 0.5005, 0.5619, 0.2981], ["Ca", 0.1517, 0.2141, 0.3801], ["O", 0.8041, 0.6442, 0.887], ["O", 0.6051, 0.0923, 0.9078], ["Ca", 0.0141, 0.3049, 0.8992], ["Zn", 0.8251, 0.338, 0.1423], ["O", 0.3996, 0.0309, 0.2138], ["Ca", 0.3305, 0.9373, 0.3645], ["Zn", 0.1952, 0.0845, 0.8954], ["O", 0.1617, 0.911, 0.2832], ["Ca", 0.2683, 0.408, 0.8143], ["O", 0.7915, 0.9095, 0.9294], ["Zn", 0.9455, 0.6214, 0.5301], ["Ca", 0.6149, 0.7116, 0.2702], ["O", 0.8021, 0.3763, 0.2974], ["O", 0.0156, 0.7779, 0.8476], ["O", 0.1046, 0.4478, 0.243], ["O", 0.0992, 0.1405, 0.0012], ["O", 0.4186, 0.327, 0.8704], ["Ca", 0.4899, 0.6296, 0.7374], ["Ca", 0.325, 0.0485, 0.6088], ["O", 0.8776, 0.1866, 0.1341], ["Ca", 0.9652, 0.6208, 0.77], ["Ca", 0.9322, 0.5216, 0.2497], ["Ca", 0.4595, 0.8476, 0.5595], ["O", 0.3394, 0.0703, 0.9653], ["Ca", 0.3649, 0.908, 0.84], ["Ca", 0.0689, 0.1243, 0.6696], ["Ca", 0.6982, 0.544, 0.5055], ["O", 0.9432, 0.4263, 0.0678], ["O", 0.8965, 0.2204, 0.6227], ["Zn", 0.7514, 0.9103, 0.0963], ["O", 0.4846, 0.8274, 0.353], ["Ca", 0.5665, 0.0097, 0.3155], ["O", 0.0945, 0.3451, 0.4916], ["O", 0.4128, 0.3621, 0.131], ["Ca", 0.124, 0.5105, 0.4189], ["Ca", 0.3956, 0.22, 0.2472], ["O", 0.1767, 0.0936, 0.5141], ["O", 0.9148, 0.4355, 0.8037], ["O", 0.0039, 0.949, 0.6461], ["Ca", 0.097, 0.9119, 0.4841], ["Ca", 0.3282, 0.501, 0.223], ["O", 0.2596, 0.6367, 0.1192], ["Ca", 0.9945, 0.0063, 0.268], ["Ca", 0.2593, 0.3065, 0.5808], ["O", 0.0016, 0.6451, 0.3793], ["O", 0.9241, 0.9019, 0.4093], ["O", 0.3451, 0.4692, 0.6485], ["Zn", 0.4126, 0.6895, 0.3835], ["Ca", 0.608, 0.0695, 0.5895], ["O", 0.4571, 0.6644, 0.545], ["Ca", 0.7649, 0.1576, 0.2882], ["O", 0.6261, 0.7537, 0.7589], ["Ca", 0.7749, 0.1337, 0.7627], ["Ca", 0.5141, 0.3693, 0.6805], ["O", 0.6884, 0.3673, 0.0632], ["Ca", 0.8723, 0.8619, 0.7598], ["Ca", 0.7773, 0.3712, 0.6854], ["O", 0.7487, 0.9739, 0.6638], ["O", 0.1387, 0.2909, 0.7417], ["Ca", 0.2685, 0.6506, 0.6071], ["O", 0.6479, 0.5095, 0.6953], ["Ca", 0.779, 0.8292, 0.5179], ["Ca", 0.4734, 0.1599, 0.8092], ["O", 0.3145, 0.7307, 0.786], ["Ca", 0.64, 0.7217, 0.9573], ["O", 0.741, 0.6981, 0.3942], ["Ca", 0.2962, 0.2662, 0.0236], ["O", 0.5054, 0.5888, 0.9297], ["O", 0.7283, 0.7507, 0.1244], ["O", 0.7118, 0.0438, 0.4325], ["O", 0.2761, 0.6084, 0.3883], ["Ca", 0.9096, 0.3152, 0.4478], ["O", 0.995, 0.67, 0.1461], ["O", 0.9135, 0.9153, 0.1367], ["Ca", 0.1479, 0.7179, 0.2509], ["O", 0.1714, 0.3863, 0.9775], ["O", 0.9591, 0.1594, 0.3636], ["O", 0.5784, 0.2135, 0.2953], ["O", 0.2104, 0.1918, 0.2002], ["Ca", 0.6115, 0.3947, 0.2723], ["O", 0.8541, 0.7054, 0.6389], ["O", 0.0842, 0.5869, 0.6171], ["Ca", 0.2372, 0.0256, 0.1359], ["O", 0.867, 0.4701, 0.5444], ["O", 0.6672, 0.0303, 0.1498], ["Ca", 0.1093, 0.5338, 0.0689], ["O", 0.458, 0.0324, 0.4726], ["Ca", 0.022, 0.3998, 0.6499], ["O", 0.6388, 0.2326, 0.6957], ["Ca", 0.9294, 0.0546, 0.0041], ["Zn", 0.7315, 0.6393, 0.7421], ["Ca", 0.8124, 0.4753, 0.9543], ["Ca", 0.6258, 0.9258, 0.8183], ["O", 0.5791, 0.4002, 0.4828]]}, "run_times": ["r²SCAN and HSE06 on the channel's crystal in our DFT code (8 atoms): 26 s on 16 vCPUs (Intel Xeon).", "melt and quench of the insulator on the channel with PET-MAD, 10 runs (230 atoms): 686 to 2,112 s each on 16 vCPUs (AMD EPYC, Intel Xeon).", "r²SCAN relaxation of the stack in our DFT code, 10 runs (230 atoms): 147 to 583 s each on 16 vCPUs (AMD EPYC, Intel Xeon).", "melt, quench and vibrations of the glass with PET-MAD, on its energy's gradient, 6 runs (114 atoms): 3,669 to 3,876 s each on 4 vCPUs (AMD EPYC).", "r²SCAN relaxation of the glass in our DFT code, 6 runs (114 atoms): 105 to 1,003 s each on 16 vCPUs (AMD EPYC).", "levels of the glass in our DFT code, once with HSE06 and twice with dielectric-dependent PBE0, 6 runs (114 atoms): 354 to 855 s each on 16 vCPUs (AMD EPYC, Intel Xeon)."]}